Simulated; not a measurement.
{"formula": "CaRuPd2Ga4", "space_group": "R-3m", "property": "optical response and colour of a metal", "method": {"name": "r²SCAN", "program": "dft", "known_error": "In our tests on 21 metals, its reflectance near 633 nm missed the measured one by 4 percentage points in the median, but by 19 to 28 in copper, TiN and AuAl₂, and in an earlier test by 38 in VN."}, "notes": ["The spectrum is that of independent particles, without local fields or spin–orbit coupling. The free electrons' damping isn't calculated, but taken as 0.1 eV. The transitions between bands are smeared by 0.1 eV, and their lifetimes, which would smooth peaks and dips, are left out.", "A reflectance is a flat surface's at normal incidence, and the colour is that of its mirror reflection in daylight. They and ε are means over polarisations. The film is free-standing and has that mean ε, and the sunlight is AM1.5G. The sphere is far smaller than the wavelength, and a value for a range is a mean over photon energy. The dip is the lowest clear local minimum from 390 to 750 nm, and its place is only rough.", "The lowest plasmon is taken as the first energy at which ε₁ rises through zero with an ε₂ under 2, or under 5 if that zero is sharp. The strongest peak of energy loss can lie far higher. Over 8 eV ε₁ often grazes zero, so the plasmon can be many eV wide, and another zero could have counted. Its energy hasn't been tested against measurement."], "values": {"unscreened_plasma_energy_of_free_electrons_eV": 4.18, "least_unscreened_plasma_energy_over_polarisations_eV": 2.12, "polarisation_of_plasmon_and_onset": "across c", "lowest_plasmon_eV": 14.47, "interband_onset_eV": null, "reflectance_percent": {"450 nm": 43, "550 nm": 55, "633 nm": 53, "650 nm": 52}, "permittivity_at_633_nm": {"ε1": 0.58, "ε2": 18}, "dip_in_reflectance": {"wavelength_nm": 410, "reflectance_percent": 38}, "interband_ε2": {"0.5 eV": 34, "0.75 eV": 29, "1 eV": 21, "1.25 eV": 21, "1.5 eV": 20, "2 eV": 18, "3 eV": 9.1, "5 eV": 7.3}, "colour_CIELAB": {"L*": 78, "a*": -3, "b*": 11, "C*": 11}, "sunlight_absorbed_by_an_opaque_piece_percent": 46, "daylight_through_a_10_nm_film_percent": 29, "width_of_hyperbolic_range_eV": 0.0, "absorption_of_a_small_sphere_in_water_um2_per_um3": {"400 to 700 nm": 19, "700 to 1350 nm": 6.4}, "mean_interband_ε2_from_800_to_2500_nm": 24}, "structure": {"cell": {"a": 4.216, "c": 27.046}, "sites": [["Ca", "3a", 0, 0, 0], ["Ru", "3b", 0, 0, 0.5], ["Pd", "6c", 0, 0, 0.2344], ["Ga", "6c", 0, 0, 0.1348], ["Ga", "6c", 0, 0, 0.4037]], "relaxed_in": "r²SCAN", "starting_structure": "a calculated one from the Alexandria database"}, "ground_state": {"method": "r²SCAN", "program": "dft", "energy_above_hull_meV_per_atom": 96, "magnetic_order": "none"}, "notes_on_the_results": {"notes": ["The free electrons' plasma energy is 4.18 eV (4.9 across c and 2.1 along c). The plasmon is given for light polarised across c, where the crystal conducts best. That polarisation's ε₁ first rises through zero at 1.16 eV, but with an ε₂ of 21 that is too damped to count as a plasmon. The lowest zero that is sharp, or has little loss, is the plasmon at 14.47 eV.", "For light polarised across c, the ε₂ of the transitions between bands is already over 1 at 0.3 eV, the lowest energy that is looked at, so no onset is given. A clear window, in which it stays under 1 just above the plasmon, is looked for only where the plasmon lies under 5 eV.", "At 633 nm, by axis, ε is −4.6 + 21i across c and 11 + 14i along c. Depending on the polarisation, it reflects 59% across c and 42% along c, a contrast of 17 points.", "The absorption of a small sphere of it in water has no strong, clear peak between 0.5 and 5 eV, but rises to 55 μm² per μm³ by 5 eV. The sphere's plasmon needs ε₁ near −3.5 and a small ε₂.", "From 1.40 eV to 2.97 eV, ε₁ is negative for one polarisation and positive for another, and that is the widest of several such stretches. But to count as hyperbolic it has to be larger in size than ε₂ in both, and no such range is 0.05 eV wide. Within that stretch it comes nearest at 2.16 eV, where ε is −6.9 + 16i across c and 7.5 + 18i along c."]}, "run_times": {"this_property": ["r²SCAN single point with independent-particle optics (8 atoms, 400 k-points, 120 bands, k·p interpolation between the k-points): 61 s on 4 vCPUs (AMD EPYC)."]}}